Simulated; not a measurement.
{"formula": "Ag2HgSnSe4", "space_group": "Pmn2_1", "property": "optical response and colour of a metal", "method": {"name": "r²SCAN+rVV10", "program": "dft", "known_error": "In our tests on 21 metals, its reflectance near 633 nm missed the measured one by 4 percentage points in the median, but by 19 to 28 in copper, TiN and AuAl₂, and in an earlier test by 38 in VN."}, "notes": ["The spectrum is that of independent particles, without local fields or spin–orbit coupling. The free electrons' damping isn't calculated, but taken as 0.1 eV. The transitions between bands are smeared by 0.1 eV, and their lifetimes, which would smooth peaks and dips, are left out.", "A reflectance is a flat surface's at normal incidence, and the colour is that of its mirror reflection in daylight. They and ε are means over polarisations. The film is free-standing and has that mean ε, and the sunlight is AM1.5G. The sphere is far smaller than the wavelength, and a value for a range is a mean over photon energy.", "r²SCAN+rVV10 puts the filled d bands of Ag too high, so any transitions from them begin too low, in a true metal by some tenths of an eV.", "The remaining notes are on the crystal's structure and ground state.", "r²SCAN+rVV10 puts Cu's and Ag's filled d levels too high, so such a compound's gap is typically 0.6 to 1.1 eV too narrow, and can close."], "caution": "Some of these results are doubtful; see the notes after them.", "structure": {"cell": {"a": 8.389, "b": 7.449, "c": 7.073}, "sites": [["Ag", "4b", 0.2438, 0.1795, 0], ["Hg", "2a", 0, 0.3515, 0.47], ["Sn", "2a", 0, 0.6681, 0.9794], ["Se", "2a", 0, 0.3491, 0.853], ["Se", "2a", 0, 0.6825, 0.3411], ["Se", "4b", 0.2555, 0.1562, 0.3665]], "relaxed_in": "r²SCAN+rVV10", "starting_structure": "a measured one from the Crystallography Open Database"}, "values": {"unscreened_plasma_energy_of_free_electrons_eV": null, "polarisation_of_plasmon_and_onset": "none, as they are those of the mean ε", "lowest_plasmon_eV": null, "interband_onset_eV": null, "reflectance_percent": {"450 nm": 32, "550 nm": 29, "633 nm": 28, "650 nm": 28}, "permittivity_at_633_nm": {"ε1": 9.1, "ε2": 3.7}, "interband_ε2": {"0.5 eV": 2.8, "0.75 eV": 2.8, "1 eV": 2.7, "1.25 eV": 2.9, "1.5 eV": 3.2, "2 eV": 3.8, "3 eV": 7.7, "5 eV": 6.5}, "colour_CIELAB": {"L*": 60, "a*": 2, "b*": -4, "C*": 4}, "sunlight_absorbed_by_an_opaque_piece_percent": 72, "daylight_through_a_10_nm_film_percent": 58, "width_of_hyperbolic_range_eV": 0.0, "absorption_of_a_small_sphere_in_water_um2_per_um3": {"400 to 700 nm": 7.9, "700 to 1350 nm": 2.6}, "mean_interband_ε2_from_800_to_2500_nm": 2.9}, "ground_state": {"method": "r²SCAN+rVV10", "program": "dft", "energy_above_hull_meV_per_atom": 14, "magnetic_order": "none"}, "notes_on_the_results": {"notes": ["In this method it is a semimetal, whose few free carriers depend on how the Fermi level is smeared. Their plasma energy comes out about 0.2 eV (0.3 along a, 0.1 along b and 0.1 along c), which is too rough to count as a value, and the plasmon gets none either.", "Up to 8 eV, the mean ε₂ of the transitions between bands has local peaks of 8.1 at 2.9 eV, 7.7 at 4.0 eV and 7.5 at 6.1 eV. It is already over 1 at 0.3 eV, the lowest energy that is looked at, so no onset is given.", "At 633 nm, depending on the polarisation, it reflects 26% along a, 29% along b and 27% along c, a contrast of 3 points.", "The absorption of a small sphere of it in water has no strong, clear peak between 0.5 and 5 eV, but rises to 35 μm² per μm³ by 5 eV. The sphere's plasmon needs ε₁ near −3.5 and a small ε₂.", "From 6.87 eV to 7.53 eV, ε₁ is negative for one polarisation and positive for another, and that is the widest of several such stretches. But to count as hyperbolic it has to be larger in size than ε₂ in both, and no such range is 0.05 eV wide. Within that stretch it comes nearest at 7.28 eV, where ε is −0.30 + 5.9i along a, −0.68 + 5.4i along b and 0.70 + 5.2i along c."]}, "run_times": {"this_property": ["r²SCAN+rVV10 single point with independent-particle optics (16 atoms, 150 k-points, 121 empty bands): 91 min on 16 vCPUs (AMD EPYC)."]}}